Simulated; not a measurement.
{"formula": "Sm2Ni3Si5", "space_group": "Ibam", "property": "orbital make-up of the electronic states", "method": {"name": "r²SCAN, with Löwdin's projections of the states", "program": "our DFT code", "known_error": "In our tests on 61 crystals, our DFT code and VASP agreed within 0.05 eV on a centre and 1 point on a share nine times in ten, but another choice of orbitals often changes a share by 10 to 60% of itself, and typically moves a centre by 0.1 eV, or by 0.3 for an early metal's d and 0.7 for a metal's p."}, "notes": ["Our DFT code projects the states on free atoms' orbitals, made orthogonal by Löwdin's method, and our own script averages over energy, so counts and shares are approximate.", "A shell's centre is the mean energy of the middle 80% of its filled states, over all its element's atoms, and its marks are the means around their 10% and 90% points. Its count includes its share of the bonds, so a formally empty shell has one too.", "Energies are from the Fermi level, and states are counted down to −12 eV, or −17 for Sm 5d and Si 3p. A shell may have gaps between its marks, so its centre is a mean and needn't be a level. Weight in a distant band can pull a mark far out, and the centre too.", "Densities of states are of both spins, and are converged to about 5%, except beside narrow peaks and in dips. Those at the Fermi level are averaged over about 0.1 eV, so beside a steep edge they take in its tail.", "The rest of the states lies in shells that aren't named, such as most elements' outer s, or in no orbital, as between the atoms. Most metals' empty p shells aren't projected on, so their neighbours' counts and shares take in part of that weight.", "The d shell of Sm is wide enough to take in part of the neighbours' states, so its weight in the filled states and at the Fermi level can be too high.", "The remaining notes are on the crystal's structure and ground state.", "Sm is calculated as trivalent, with its 4f electrons held in the core, so their moment and levels are left out. Its PAW file is pslibrary's, regenerated with an added f projector that was set by agreement with VASP."], "values": {"filled_shells": {"Sm 5d": {"electrons_per_atom": 2.5, "centre_eV": -3.24, "lower_mark_eV": -8.5, "upper_mark_eV": -0.7}, "Ni 3d": {"electrons_per_atom": 8.9, "centre_eV": -2.7, "lower_mark_eV": -4.2, "upper_mark_eV": -1.4}, "Si 3p": {"electrons_per_atom": 2.9, "centre_eV": -4.1, "lower_mark_eV": -8.3, "upper_mark_eV": -1.3}}, "states_at_the_fermi_level_per_eV_per_atom": 0.24, "mean_states_per_eV_per_atom_in_ranges_from_the_fermi_level": {"−1.5 to 0 eV": 0.44, "−0.3 to 0 eV": 0.27, "0 to 0.3 eV": 0.25, "0 to 1.5 eV": 0.29}, "shares_at_the_fermi_level_percent": {"Si 3p": 33, "Ni 3d": 32, "Sm 5d": 23, "the rest": 12}, "states_at_the_fermi_level_per_eV_per_atom_of_its_element": {"Sm 5d": 0.28, "Ni 3d": 0.25, "Si 3p": 0.15}}, "structure": {"cell": {"a": 9.586, "b": 11.21, "c": 5.695}, "sites": [["Sm", "8j", 0.2382, 0.3697, 0], ["Ni", "4a", 0, 0, 0.25], ["Ni", "8j", 0.1122, 0.6328, 0], ["Si", "4b", 0.5, 0, 0.25], ["Si", "8g", 0, 0.2373, 0.25], ["Si", "8j", 0.1479, 0.1086, 0]], "relaxed_in": "r²SCAN", "starting_structure": "a calculated one from the Materials Project"}, "ground_state": {"method": "r²SCAN", "program": "our DFT code", "energy_above_hull_meV_per_atom": 0, "magnetic_order_without_4f_moments": "none"}, "notes_on_the_results": {"notes": ["Within 1.5 eV of the Fermi level the density of states, per eV and atom and averaged over about 0.1 eV, is highest (0.70) at the lower end of that range. Within 1.5 eV of the Fermi level it is lowest (0.21) at +0.50 eV."]}, "run_times": {"this_property": ["Our DFT code, r²SCAN single point with density of states (20 atoms, 7×7×7 k-mesh, 14×14×14 k-mesh for the density of states): 1.7 min on 16 vCPUs (AMD EPYC)."]}}